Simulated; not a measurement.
{"formula": "AgCuHgGeS4", "space_group": "I-4", "property": "phonon spectrum", "method": {"name": "harmonic phonons by finite displacements in r²SCAN", "program": "The DFT code for the forces and phonopy 4.13 for the interpolation, with our own scripts for the force constants and sums", "known_error": "In our tests of r²SCAN on insulators without moments, the highest optical frequency at Γ, without any longitudinal shift, was typically 1.3% from the measured one (91 crystals) and the entropy at 298 K 1.2% (62), with nine in ten within about 6 and 4%, but one soft polar mode was 30% too low."}, "notes": ["The force constants are from frozen waves at 4 distinct wavevectors, on a superlattice that is at least 11 Å across.", "The sums over the modes are given whether or not the crystal survives to each temperature, and leave out anharmonicity and thermal expansion.", "An instability between the calculated wavevectors could be missed, as could a weak one to a uniform strain.", "The Debye temperature is that of a Debye spectrum with the same mean frequency, and can lie far from the usual one, which rests on the sound waves.", "The dispersion's lines are in the reciprocal axes of the conventional cell, and run from Γ up to the wave that doubles the primitive cell. A point with * is interpolated, which is least sure for the lowest branches, and can make a real mode imaginary. Without the LO–TO splitting, its longitudinal modes may be too low at ζ = 0, and any interpolated point is less sure.", "Wavevectors q are in the reciprocal axes of the conventional cell.", "The values leave out spin–orbit coupling.", "The remaining notes are on the crystal's structure and ground state.", "r²SCAN puts Cu's and Ag's filled d levels too high, so such a compound's gap is typically 0.6 to 1.1 eV too narrow, and can close."], "caution": "Some of these results are doubtful; see the notes after them.", "structure": {"cell": {"a": 5.632, "c": 10.804}, "sites": [["Ag", "2a", 0, 0, 0], ["Cu", "2b", 0, 0, 0.5], ["Hg", "2c", 0, 0.5, 0.25], ["Ge", "2d", 0, 0.5, 0.75], ["S", "8g", 0.2051, 0.2579, 0.6237]], "relaxed_in": "r²SCAN", "starting_structure": "a calculated one from the Open Quantum Materials Database"}, "values": {"has_imaginary_modes": false, "highest_frequency_cm-1": 381, "optical_frequencies_at_gamma_cm-1": [32, 32, 45, 55, 87, 87, 135, 135, 143, 227, 227, 243, 250, 250, 254, 274, 292, 337, 349, 349, 366], "frequencies_at_zone_boundary_cm-1": {"q = (0, 0, 1)": [30, 30, 38, 43, 46, 46, 85, 85, 110, 128, 149, 149, 223, 223, 246, 248, 254, 254, 275, 288, 333, 351, 351, 381], "q = (1/2, 0, 1/2)": [30, 35, 42, 48, 55, 63, 79, 89, 106, 138, 143, 146, 195, 227, 238, 254, 265, 267, 274, 283, 329, 357, 360, 372], "q = (1/2, 1/2, 0)": [32, 33, 35, 38, 46, 51, 80, 83, 113, 135, 149, 150, 215, 221, 225, 241, 249, 272, 283, 290, 336, 351, 352, 377]}, "dispersion_cm-1": {"(ζ, 0, 0)": {"ζ = 0": [0, 0, 0, 32, 32, 45, 55, 87, 87, 135, 135, 143, 227, 227, 243, 250, 250, 254, 274, 292, 337, 349, 349, 366], "ζ = 1/4*": [25, 31, 35, 37, 51, 56, 62, 86, 88, 135, 138, 147, 211, 228, 241, 246, 260, 262, 273, 290, 332, 352, 359, 364], "ζ = 1/2*": [30, 38, 41, 46, 56, 66, 78, 89, 103, 137, 143, 147, 195, 228, 238, 254, 266, 268, 271, 284, 329, 356, 363, 370], "ζ = 3/4*": [34, 36, 40, 44, 50, 54, 83, 87, 110, 134, 146, 148, 208, 225, 238, 250, 258, 268, 275, 284, 328, 352, 364, 375], "ζ = 1": [30, 30, 38, 43, 46, 46, 85, 85, 110, 128, 149, 149, 223, 223, 246, 248, 254, 254, 275, 288, 333, 351, 351, 381]}, "(ζ, ζ, 0)": {"ζ = 0": [0, 0, 0, 32, 32, 45, 55, 87, 87, 135, 135, 143, 227, 227, 243, 250, 250, 254, 274, 292, 337, 349, 349, 366], "ζ = 1/8*": [19, 24, 32, 34, 42, 49, 58, 85, 88, 135, 137, 145, 221, 226, 239, 247, 253, 263, 274, 292, 334, 349, 356, 364], "ζ = 1/4*": [31, 32, 35, 38, 52, 62, 72, 86, 94, 133, 142, 150, 212, 223, 236, 245, 258, 268, 273, 291, 334, 351, 359, 367], "ζ = 3/8*": [31, 33, 38, 41, 49, 55, 78, 85, 107, 134, 146, 152, 214, 218, 228, 244, 255, 270, 280, 291, 336, 352, 354, 374], "ζ = 1/2": [32, 33, 35, 38, 46, 51, 80, 83, 113, 135, 149, 150, 215, 221, 225, 241, 249, 272, 283, 290, 336, 351, 352, 377]}, "(0, 0, ζ)": {"ζ = 0": [0, 0, 0, 32, 32, 45, 55, 87, 87, 135, 135, 143, 227, 227, 243, 250, 250, 254, 274, 292, 337, 349, 349, 366], "ζ = 1/4*": [14, 14, 27, 33, 33, 48, 56, 87, 87, 137, 137, 143, 226, 226, 242, 251, 251, 253, 274, 292, 336, 349, 349, 368], "ζ = 1/2*": [23, 23, 36, 38, 38, 48, 74, 86, 86, 141, 142, 142, 225, 225, 242, 252, 252, 252, 274, 291, 335, 350, 350, 374], "ζ = 3/4*": [28, 28, 38, 44, 44, 44, 85, 85, 97, 135, 147, 147, 223, 223, 244, 250, 253, 253, 274, 289, 334, 351, 351, 379], "ζ = 1": [30, 30, 38, 43, 46, 46, 85, 85, 110, 128, 149, 149, 223, 223, 246, 248, 254, 254, 275, 288, 333, 351, 351, 381]}}, "density_of_states": {"bin_width_cm-1": 20, "percent_of_modes": [0, 12, 12, 4, 7, 3, 4, 8, 0, 1, 4, 8, 8, 9, 5, 0, 4, 6, 6, 0]}, "mean_frequency_cm-1": 182, "mean_frequency_by_element_cm-1": {"Ag": 71, "Cu": 114, "Hg": 53, "Ge": 198, "S": 255}, "debye_temperature_of_the_mean_frequency_K": 349, "widest_gap_cm-1": 43, "branch_groups": [{"branches": 9, "range_cm-1": [0, 113], "kinetic_energy_percent": {"Hg": 31, "Ag": 29, "Cu": 22, "S": 11}}, {"branches": 3, "range_cm-1": [128, 152], "kinetic_energy_percent": {"Ge": 42, "S": 25, "Cu": 21}}, {"branches": 8, "range_cm-1": [195, 292], "kinetic_energy_percent": {"S": 89}}, {"branches": 1, "range_cm-1": [328, 337], "kinetic_energy_percent": {"S": 98}}, {"branches": 3, "range_cm-1": [349, 381], "kinetic_energy_percent": {"S": 71, "Ge": 29}}], "zero_point_energy_meV_per_atom": 33.8, "vibrational_free_energy_meV_per_atom": {"50 K": 32, "100 K": 27, "200 K": 4, "298 K": -28, "600 K": -170, "1000 K": -418}, "vibrational_entropy_J_per_K_mol_atoms": {"50 K": 6.9, "100 K": 14.9, "200 K": 27.5, "298 K": 36.2, "600 K": 52.9, "1000 K": 65.5}, "isochoric_heat_capacity_J_per_K_mol_atoms": {"50 K": 8.6, "100 K": 14.8, "200 K": 20.9, "298 K": 22.9, "600 K": 24.4, "1000 K": 24.7}, "isochoric_specific_heat_at_298_K_J_per_g_K": 0.32, "mean_on_site_force_constant_N_per_m": {"Ag": 49, "Cu": 63, "Hg": 58, "Ge": 223, "S": 136}, "rms_displacement_along_one_axis_at_298_K_Å": {"Ag": 0.169, "Cu": 0.139, "Hg": 0.159, "Ge": 0.095, "S": 0.113}, "rms_displacement_along_one_axis_at_0_K_Å": {"Ag": 0.055, "Cu": 0.055, "Hg": 0.046, "Ge": 0.041, "S": 0.052}, "rms_displacement_by_axis_at_298_K_Å": {"Ag": {"c": 0.181, "perpendicular to c": 0.163}, "Cu": {"c": 0.136, "perpendicular to c": 0.141}, "Hg": {"c": 0.175, "perpendicular to c": 0.15}, "Ge": {"c": 0.099, "perpendicular to c": 0.093}, "S": {"c": 0.116, "perpendicular to c": 0.111}}}, "ground_state": {"method": "r²SCAN", "program": "dft", "energy_above_hull_meV_per_atom": 6, "magnetic_order": "none"}, "notes_on_the_results": {"notes": ["With so small a gap the electrons are smeared by 0.15 eV, as a metal's are, which can put some of them across it.", "The band gap in r²SCAN is too small for Born charges, so the LO–TO splitting is left out near Γ, and the top of each band of modes may be too low. So may the highest frequency, and any gap between the bands may be too wide or not be real.", "The zone's boundary is listed only where a wave doubles the cell. The softest mode there has 76% of its kinetic energy on Hg and 14% on Ag, and moves the atoms mostly perpendicular to c. Hg moves furthest."]}, "run_times": {"this_property": ["r²SCAN single point (8 atoms, 600 k-points): 29 s on 4 vCPUs (AMD EPYC).", "r²SCAN single point, 58 runs: from 16 s (8 atoms, 600 k-points) to 81 s (16 atoms, 300 k-points) on 16 vCPUs (AMD EPYC), summing to 37 min.", "phonopy, phonon spectrum and thermal properties from given force constants (8 atoms): 2 s on 4 vCPUs (AMD EPYC).", "phonopy, phonon density of states from given force constants (8 atoms): 2 s on 4 vCPUs (AMD EPYC).", "phonopy, phonon dispersion from given force constants (8 atoms): 1 s on 4 vCPUs (AMD EPYC).", "Together these used 9.9 vCPU-hours."]}}